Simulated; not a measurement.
{"formula": "Ag2ZnAl3", "space_group": "P6_3/mmc", "property": "orbital make-up of the electronic states", "method": {"name": "r²SCAN, with Löwdin's projections of the states", "program": "our DFT code", "known_error": "In our tests on 61 crystals, our DFT code and VASP agreed within 0.05 eV on a centre and 1 point on a share nine times in ten, but another choice of orbitals often changes a share by 10 to 60% of itself, and typically moves a centre by 0.1 eV, or by 0.3 for an early metal's d and 0.7 for a metal's p."}, "notes": ["Our DFT code projects the states on free atoms' orbitals, made orthogonal by Löwdin's method, and our own script averages over energy, so counts and shares are approximate.", "A shell's centre is the mean energy of the middle 80% of its filled states, over all its element's atoms, and its marks are the means around their 10% and 90% points. Its count includes its share of the bonds, so a formally empty shell has one too.", "In our tests against measurement (in arXiv:1505.05245 and arXiv:2007.11150), r²SCAN put the d states of Zn and Cd 1.6 to 3.2 eV too high.", "Energies are from the Fermi level, and states are counted down to −12 eV, or −17 for Zn 3d and Al 3p. A shell may have gaps between its marks, so its centre is a mean and needn't be a level. Weight in a distant band can pull a mark far out, and the centre too.", "Densities of states are of both spins, and are converged to about 5%, except beside narrow peaks and in dips. Those at the Fermi level are averaged over about 0.1 eV, so beside a steep edge they take in its tail."], "caution": "Some of these results are doubtful; see the notes after them.", "values": {"filled_shells": {"Ag 4d": {"electrons_per_atom": 9.8, "centre_eV": -5.79, "lower_mark_eV": -7.0, "upper_mark_eV": -4.3}, "Zn 3d": {"electrons_per_atom": 9.9, "centre_eV": -7.98, "lower_mark_eV": -8.4, "upper_mark_eV": -7.5}, "Al 3p": {"electrons_per_atom": 2.5, "centre_eV": -4.2, "lower_mark_eV": -8.4, "upper_mark_eV": -0.8}}, "states_at_the_fermi_level_per_eV_per_atom": 0.34, "mean_states_per_eV_per_atom_in_ranges_from_the_fermi_level": {"−1.5 to 0 eV": 0.3, "−0.3 to 0 eV": 0.32, "0 to 0.3 eV": 0.34, "0 to 1.5 eV": 0.32}, "shares_at_the_fermi_level_percent": {"Al 3p": 44, "Ag 4d": 7, "the rest": 48}, "states_at_the_fermi_level_per_eV_per_atom_of_its_element": {"Ag 4d": 0.067, "Zn 3d": 0.01, "Al 3p": 0.3}}, "structure": {"cell": {"a": 2.926, "c": 26.085}, "sites": [["Ag", "4f", "1/3", "2/3", 0.0848], ["Zn", "2b", 0, 0, 0.25], ["Al", "2a", 0, 0, 0], ["Al", "4f", "1/3", "2/3", 0.6693]], "relaxed_in": "r²SCAN", "starting_structure": "a calculated one from the Alexandria database"}, "ground_state": {"method": "r²SCAN", "program": "our DFT code", "energy_above_hull_meV_per_atom": 45, "magnetic_order": "none"}, "notes_on_the_results": {"notes": ["Within 1.5 eV of the Fermi level the density of states, per eV and atom and averaged over about 0.1 eV, is highest (0.34) at +0.10 eV. Within 1.5 eV of the Fermi level it is lowest (0.26) at +0.65 eV.", "The rest of the states lies in shells that aren't named, such as most elements' outer s, or in no orbital, as between the atoms. At the Fermi level it is so large that the named shells are a poor description. Most metals' empty p shells aren't projected on, so their neighbours' counts and shares take in part of that weight."]}, "run_times": {"this_property": ["Our DFT code, r²SCAN single point with density of states (12 atoms, 588 k-points, 2,028-point k-mesh for the density of states): 14 s on 16 vCPUs (AMD EPYC)."]}}